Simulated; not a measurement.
{"formula": "YbPdSn", "space_group": "P-62m", "property": "Mössbauer parameters", "of": {"nucleus": "119Sn"}, "method": {"name": "r²SCAN", "program": "dft", "known_error": "In our tests its isomer shifts missed 27 measured ones by 0.12 mm/s on average, and its splittings were typically a quarter off, and too large for tin(II)."}, "notes": ["The parameters are for atoms at rest. Velocities are for the γ ray of 23.87 keV. The splitting has the sign of eQVzz, for the excited level's tabulated quadrupole moment Q of −132 mb (Stone, IAEA, INDC(NDS)-0833, 2021).", "The isomer shift is against CaSnO₃ or SnO₂, from the density at the nucleus by a straight line that is fitted to the measured shifts of 27 sites. How well it ranks similar crystals hasn't been tested.", "Spin–orbit coupling is left out, which can move the gradients at and beside Yb and Sn. In our tests it moved some heavy elements' by next to nothing, and Bi's in Bi₂Se₃ by over half.", "The remaining notes are on the crystal's structure and ground state.", "A real form can lie above another if it is made at high pressure or temperature. DFT can also misrank two forms, as r²SCAN puts rutile above anatase, and hcp Co above bcc.", "r²SCAN binds trivalent Yb too weakly, by about 0.6 eV for each Yb atom beyond its usual error, and divalent YbCl₂ by 0.4, in our tests against measurement. It also puts Yb's filled 4f levels too high, which narrows the gap of a compound of divalent Yb or closes it."], "caution": "The crystal's structure or ground state is in some doubt; see the notes after the results.", "values": {"sites": {"Sn": {"isomer_shift_mm_per_s": 1.84, "quadrupole_splitting_mm_per_s": 0.88, "Vzz_1e21_V_per_m2": -10.6, "asymmetry": 0.11, "Vzz_axis": "at right angles to c"}}}, "structure": {"cell": {"a": 7.631, "c": 3.859}, "sites": [["Yb", "3f", 0.4035, 0, 0], ["Pd", "1a", 0, 0, 0], ["Pd", "2d", "1/3", "2/3", 0.5], ["Sn", "3g", 0.7359, 0, 0.5]], "relaxed_in": "r²SCAN", "starting_structure": "a calculated one from the Materials Project"}, "ground_state": {"method": "r²SCAN", "program": "dft", "energy_above_hull_meV_per_atom": 19, "magnetic_order": "none"}, "notes_on_the_results": {"notes": ["By Löwdin's projections, Sn's valence shell holds 1.23 s and 2.77 p electrons, of which the p orbital along the axis of Vzz holds 1.01 electrons, and the two across it 0.88 each on average. These counts move charge from anions to cations, so they compare only between sites with like neighbours, and to about 0.03 electron. In our tests an imbalance of under 0.2 electron followed the gradient poorly. In a few test crystals an s electron was worth about +3.6 mm/s of shift, and a p electron −0.4.", "The remaining notes are on the crystal's structure and ground state.", "The crystal lies 19 meV per atom above another structure of this formula, one from the Materials Project in space group Pnma.", "Spin–orbit coupling takes the ground state's density of states at the Fermi level from 1.07 to 2.15 per eV per atom. So large a change may come from a sharp peak, and is then unreliable."]}, "run_times": {"this_property": ["r²SCAN single point with electric field gradients (9 atoms, 2,541 k-points): 44 s on 16 vCPUs (AMD EPYC).", "r²SCAN single point with electric field gradients (9 atoms, 1,377 k-points): 1.9 min on 4 vCPUs (AMD EPYC).", "r²SCAN single point (9 atoms, 588 k-points): 63 s on 4 vCPUs (AMD EPYC).", "Together these used 23 vCPU-minutes."]}}